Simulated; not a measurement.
{"formula": "NiIrZnSn", "space_group": "F-43m", "property": "magnetic ground state among collinear orders", "method": {"name": "r²SCAN", "program": "dft", "known_error": "On metals of V to Ni other than oxides and halides in our tests, it told rightly whether a magnet has a net moment or is an antiferromagnet in 82 of 96, made strong magnets' net moments 14% too large on average, and gave moments to 13 of 22 that have no magnetic order. Its competing phases and elements may have used any of our builds. Put on one zero, their energies agreed within 0.13 meV per atom in nine of ten, but about one magnetic run in fifty ended in another state."}, "notes": ["The moments are spins alone, and a site's is that within a sphere whose radius is about 0.4 of its atom's shortest bond.", "Moments that are too large can reverse the polarisation's sign, as they do in iron.", "The values leave out spin–orbit coupling.", "In our tests r²SCAN made most magnetic metals' net moments too large, a few by over half. A weak moment can be several times too large, and even a large one may not be real."], "caution": "Some of these results are doubtful; see the notes after them.", "values": {"magnetic_order": "ferromagnetic", "kind_of_order_is_decided_in_this_method": false, "net_moment_μB_per_formula_unit": 0.17, "magnetisation_T": 0.034, "site_moments_μB": {"Ni": 0.1, "Ir": 0.06}, "spin_polarisation_at_fermi_level_percent": -8, "list_of_orders": [{"order": "parallel spins (0.3 μB on Ni)", "energy_meV_per_magnetic_atom": -4.0}, {"order": "no moments", "energy_meV_per_magnetic_atom": 0}]}, "structure": {"cell": {"a": 6.155}, "sites": [["Ni", "4a", 0, 0, 0], ["Ir", "4b", 0.5, 0.5, 0.5], ["Zn", "4c", 0.25, 0.25, 0.25], ["Sn", "4d", 0.75, 0.75, 0.75]], "relaxed_in": "r²SCAN", "starting_structure": "a calculated one from the Alexandria database"}, "ground_state": {"method": "r²SCAN", "program": "dft", "energy_above_hull_meV_per_atom": 119}, "notes_on_the_results": {"notes": ["By their coarse meshes of k-points, the list's energies can be several meV off.", "The polarisation is averaged over about 0.1 eV, and is negative since it favours the minority spin.", "In a separate calculation of its elastic constants at 0 K, a strain lowered the structure's energy, so it came out mechanically unstable. These values are for it undistorted.", "The magnetic order is undecided, since the lowest states are too close to rank with confidence. The values are for one of them. DFT often gives a metal weak moments that the real one lacks, so this one's may not be real.", "This is the lowest state found from five collinear starts. The list's distances and energies, per Ni or Ir atom, are from rougher runs with fewer k-points, on the structure relaxed from parallel spins. With the two compared states relaxed and with the full k-points, the best other state lies 0.5 meV per Ni or Ir atom higher.", "Its states at the Fermi level have no value with spin–orbit coupling, since the ground state and the further runs with it and without it don't all have the same net moment, which may or may not be the coupling's doing."]}}